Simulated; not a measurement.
{"material": "amorphous SiO₂/largely crystalline HfO₂ with an oxide layer of 75% Sc and 25% Ti", "family": "dipole layers between amorphous silica and largely crystalline hafnia", "design": {"dopant": "Ti", "codopant": "Sc", "share": 75}, "added_cations_1e14_per_cm2": {"Sc": 5.44, "Ti": 1.81}, "method": "Learned potentials made this structure. NEP89 quenched the two films, and PET-MAD relaxed them, and then, with every mass set to 25 u, melted the middle of the stack at 5000 K, held it at 3200 K for 4.5 ps, cooled it to 1400 K in 9 ps and then to 100 K, and relaxed it. r²SCAN at 500 eV (PAW, Γ point, dipole correction) then relaxed it for up to 12 steps, towards 0.12 eV/Å. Atoms tagged 0 stayed where the potentials put them, and those tagged 2 moved as one body. The undoped stacks' and crystalline oxides' values were calculated beforehand in the DFT code, with the same PAW files. A threshold shift is the vacuum step of a blank, which is the same stack with a layer of HfO₂, less this stack's.", "check_against_measurements": "This method missed its check: for six elements, differences between mean shifts were 0.32 V off, where 0.25 was allowed and predicting no change gives 0.44. That supports a large change's direction, and not its size. The other quantities are unchecked. Measured with Sc alone, in other stacks: −0.05 V for a whole film of its oxide, with fixed charge taken out (Adachi et al., ECS Transactions 11(4), 157, 2007). Measured with Ti alone, in other stacks: about +0.25 V for 1 nm of its oxide (Maeng et al., Applied Physics Letters 96, 082905, 2010).", "limits": "There is no silicon channel, gate metal or fixed charge, and the layer was put at the interface by hand. The potentials have no explicit long-range electrostatics. PET-MAD's energies favour large dipoles more than r²SCAN's do, so it probably exaggerates differences between layers. The slab's free faces can set its gap. The melt's height is fixed by an assumed volume for each oxide, which the added thickness mostly repeats.", "note": "This is one small glass. Its step scatters from glass to glass by 0.6 to 1.2 V, depending on the layer, so only the mean of many is a prediction. A state's shares are as the DFT code divides it among the atoms, and another division would give other shares.", "zero_of_the_shifts": "The blank only adds HfO₂ to HfO₂, which should shift nothing, yet its vacuum step lies 0.26 ± 0.05 V from that of the stack with no layer, for an unknown cause. So the zero of these shifts is unsure by about that much, and those from the blank were mostly more negative than the measured ones. This layer's mean shift is negative from the blank and positive from the stack with no layer, so the calculation doesn't show which way it moves a threshold.", "threshold_shift_of_all_cells_V": {"mean": -0.134, "standard_error": 0.06, "cells": 128, "mean_from_the_stack_with_no_layer": 0.131}, "r2SCAN": {"vacuum_step_hafnia_less_silica_eV": -1.727, "slab_gap_eV": 3.922, "highest_filled_state_shares": {"O": 0.94, "Si": 0.03, "Hf": 0.01, "Sc": 0.02, "Ti": 0.0}, "lowest_empty_state_shares": {"O": 0.23, "Si": 0.01, "Hf": 0.05, "Sc": 0.12, "Ti": 0.6}, "threshold_shift_V": -0.127, "largest_force_left_eV_per_angstrom": 0.56, "dopants": {"Sc": {"effective_coordination_number": 4.97, "oxygen_bond_angstrom": 2.082, "share_of_its_oxygens_on_Si": 0.21, "share_of_its_oxygens_on_Hf": 0.75}, "Ti": {"effective_coordination_number": 3.87, "oxygen_bond_angstrom": 1.833, "share_of_its_oxygens_on_Si": 0.38, "share_of_its_oxygens_on_Hf": 0.5}}, "Si_O_Si_bridges": 43, "oxygens_on_one_Si": 10, "O_O_bonds": 0}, "structure_from_the_learned_potentials": {"cell_angstrom": [10.5, 10.5, 29.0], "elements": "O O O O O O O O O O Si O O Si O Si O Si Si Si O O Si O Si Si O O O O O O O O O Si Si Si Si O O O O Si Si Si Si O O O O O O Si O Si Si Si O Si Si O O O Si O O O O O O O Hf O O Hf O O O Hf Hf O Hf O Hf Hf Hf Hf O Hf O O Hf O O O Hf Hf Hf O O O O O O O O O O O O Hf Hf O Hf Hf O O O Hf O O Hf O O O O O Hf O O O O O O Hf O O Hf O O O O Hf O O O O Sc Sc O Ti O Ti O O Sc Sc Sc O O O O Sc O", "tags": "000000101001100110010111001110000001011111110011010100101011101010111111111211222211112211212122112222211112221211221211111121212122122122112222111111111111111111111", "positions_angstrom": [[5.554, 1.892, 6.315], [6.562, 4.452, 5.806], [10.26, 9.547, 7.752], [0.335, 1.472, 8.871], [4.855, 10.169, 7.679], [3.696, 0.195, 5.338], [10.318, 3.929, 9.973], [0.95, 10.071, 5.425], [0.965, 8.104, 12.278], [6.982, 8.707, 7.78], [5.445, 3.518, 6.609], [10.096, 0.123, 14.549], [4.428, 1.491, 11.551], [2.313, 3.588, 6.242], [0.058, 5.784, 8.018], [4.084, 7.37, 10.096], [2.329, 5.87, 12.646], [0.138, 5.9, 6.403], [1.889, 1.726, 8.474], [6.116, 6.307, 11.676], [4.656, 7.613, 8.584], [2.734, 8.209, 10.229], [1.087, 6.816, 13.243], [7.855, 3.526, 9.566], [2.177, 0.62, 5.798], [10.296, 10.442, 9.08], [6.124, 3.948, 14.997], [1.828, 1.897, 12.446], [9.185, 1.995, 11.399], [8.821, 9.131, 5.721], [3.919, 3.954, 6.151], [5.776, 3.847, 8.199], [0.394, 7.495, 6.053], [2.238, 0.575, 7.407], [6.264, 9.827, 5.539], [5.504, 0.287, 11.276], [7.304, 8.705, 6.166], [2.955, 2.092, 11.297], [0.012, 5.499, 9.59], [0.683, 4.017, 16.171], [8.766, 0.018, 9.585], [6.46, 5.598, 10.254], [5.169, 7.576, 11.318], [2.613, 5.245, 11.148], [7.601, 5.665, 6.249], [6.919, 4.729, 9.003], [8.323, 0.619, 10.998], [5.616, 10.016, 12.674], [7.612, 5.646, 7.871], [3.827, 5.798, 10.256], [9.173, 5.46, 5.802], [2.775, 9.865, 12.176], [2.057, 3.175, 7.79], [10.387, 9.056, 6.209], [0.704, 9.79, 10.267], [5.102, 0.3, 6.195], [8.926, 5.995, 11.961], [5.566, 8.991, 8.545], [1.394, 5.822, 10.282], [1.778, 9.049, 11.242], [8.971, 3.456, 10.718], [7.103, 7.134, 5.712], [1.351, 7.07, 14.812], [1.957, 2.213, 5.376], [9.712, 3.89, 15.441], [1.336, 4.87, 5.892], [5.477, 9.717, 10.008], [7.55, 6.775, 12.318], [2.963, 3.703, 11.206], [9.369, 6.34, 10.406], [2.699, 1.516, 9.815], [6.826, 1.144, 10.913], [6.75, 0.313, 19.483], [6.55, 4.1, 17.784], [2.908, 4.139, 18.285], [1.345, 7.202, 22.129], [8.298, 6.979, 19.98], [4.938, 1.517, 19.906], [8.345, 5.837, 23.605], [10.095, 4.538, 23.234], [4.848, 1.953, 22.132], [4.848, 5.834, 23.601], [6.539, 5.625, 19.472], [8.402, 1.694, 20.024], [1.926, 2.468, 14.33], [10.079, 0.201, 19.578], [6.593, 9.786, 23.231], [6.598, 4.541, 23.232], [4.495, 9.22, 15.738], [10.002, 5.812, 19.504], [6.594, 8.314, 21.839], [8.222, 4.526, 19.701], [1.344, 1.952, 22.133], [1.211, 9.584, 19.57], [1.344, 8.642, 23.654], [8.343, 0.584, 23.609], [4.88, 8.158, 17.357], [8.481, 2.985, 18.444], [10.093, 9.788, 23.232], [3.096, 3.063, 21.848], [10.096, 3.064, 21.846], [8.342, 8.643, 23.651], [4.849, 3.394, 23.658], [5.186, 6.299, 15.549], [10.058, 6.94, 17.851], [2.96, 1.608, 18.195], [4.882, 7.032, 19.888], [4.842, 0.584, 23.604], [10.095, 8.313, 21.842], [3.095, 8.315, 21.842], [8.359, 9.647, 19.915], [8.345, 7.202, 22.127], [2.8, 0.212, 19.639], [6.717, 6.798, 17.727], [4.844, 7.202, 22.127], [3.096, 4.538, 23.234], [1.272, 1.691, 20.023], [1.346, 5.833, 23.602], [8.564, 4.403, 11.959], [1.318, 2.918, 17.831], [1.535, 1.604, 16.192], [10.169, 1.535, 17.976], [4.666, 2.888, 18.388], [8.823, 5.234, 15.353], [8.346, 3.395, 23.659], [1.641, 9.394, 16.526], [10.092, 5.785, 21.646], [3.274, 0.923, 14.526], [8.345, 1.951, 22.134], [3.156, 6.981, 17.706], [1.345, 3.391, 23.662], [3.088, 0.536, 21.648], [4.888, 4.475, 19.727], [3.095, 5.787, 21.648], [10.091, 0.535, 21.649], [3.251, 5.85, 19.442], [4.845, 8.642, 23.655], [6.592, 0.536, 21.648], [0.123, 0.113, 16.398], [9.499, 9.628, 17.67], [1.342, 0.583, 23.606], [6.597, 5.786, 21.644], [6.598, 3.064, 21.845], [3.094, 9.789, 23.232], [1.386, 6.492, 19.965], [5.312, 5.363, 12.712], [4.831, 1.969, 16.591], [3.887, 9.662, 18.316], [6.695, 2.227, 15.894], [4.017, 9.788, 13.679], [8.665, 2.975, 16.377], [9.081, 1.192, 13.532], [6.445, 9.285, 18.201], [4.723, 4.953, 14.382], [7.569, 1.359, 14.369], [10.157, 2.891, 14.167], [3.433, 0.4, 16.479], [8.254, 8.248, 18.374], [1.318, 7.426, 16.746], [7.002, 1.573, 17.955], [3.228, 3.904, 14.532], [10.391, 4.006, 18.734], [10.131, 6.127, 13.013], [6.982, 5.41, 16.155], [8.698, 10.315, 12.322]]}, "structure_after_r2SCAN": {"cell_angstrom": [10.5, 10.5, 29.0], "elements": "O O O O O O O O O O Si O O Si O Si O Si Si Si O O Si O Si Si O O O O O O O O O Si Si Si Si O O O O Si Si Si Si O O O O O O Si O Si Si Si O Si Si O O O Si O O O O O O O Hf O O Hf O O O Hf Hf O Hf O Hf Hf Hf Hf O Hf O O Hf O O O Hf Hf Hf O O O O O O O O O O O O Hf Hf O Hf Hf O O O Hf O O Hf O O O O O Hf O O O O O O Hf O O Hf O O O O Hf O O O O Sc Sc O Ti O Ti O O Sc Sc Sc O O O O Sc O", "tags": "000000101001100110010111001110000001011111110011010100101011101010111111111211222211112211212122112222211112221211221211111121212122122122112222111111111111111111111", "positions_angstrom": [[5.554, 1.892, 6.315], [6.562, 4.452, 5.806], [10.26, 9.547, 7.752], [0.335, 1.472, 8.871], [4.855, 10.169, 7.679], [3.696, 0.195, 5.338], [10.273, 3.889, 9.914], [0.95, 10.071, 5.425], [1.426, 8.236, 12.446], [6.982, 8.707, 7.78], [5.445, 3.518, 6.609], [10.92, -0.102, 14.062], [4.522, 1.586, 11.518], [2.313, 3.588, 6.242], [0.058, 5.784, 8.018], [4.014, 7.268, 10.041], [2.276, 5.788, 12.676], [0.138, 5.9, 6.403], [1.889, 1.726, 8.474], [6.044, 6.23, 11.661], [4.656, 7.613, 8.584], [2.622, 8.054, 10.054], [1.134, 6.852, 13.249], [7.795, 3.548, 9.687], [2.177, 0.62, 5.798], [10.296, 10.442, 9.08], [6.378, 3.319, 14.762], [1.846, 1.602, 12.265], [9.198, 1.97, 11.416], [8.821, 9.131, 5.721], [3.919, 3.954, 6.151], [5.776, 3.847, 8.199], [0.394, 7.495, 6.053], [2.238, 0.575, 7.407], [6.264, 9.827, 5.539], [5.487, 0.275, 11.273], [7.304, 8.705, 6.166], [3.003, 2.022, 11.22], [-0.039, 5.469, 9.573], [0.802, 3.625, 16.208], [8.77, 0.032, 9.575], [6.383, 5.667, 10.184], [4.976, 7.47, 11.413], [2.538, 5.178, 11.172], [7.601, 5.665, 6.249], [6.919, 4.729, 9.003], [8.338, 0.604, 11.0], [5.676, 10.017, 12.684], [7.612, 5.646, 7.871], [3.745, 5.693, 10.222], [9.173, 5.46, 5.802], [3.143, 9.876, 11.712], [2.057, 3.175, 7.79], [10.387, 9.056, 6.209], [0.713, 9.771, 10.281], [5.102, 0.3, 6.195], [8.898, 6.055, 11.919], [5.566, 8.991, 8.545], [1.293, 5.781, 10.364], [1.917, 9.056, 11.114], [8.981, 3.45, 10.772], [7.103, 7.134, 5.712], [1.275, 6.957, 14.847], [1.957, 2.213, 5.376], [9.927, 3.586, 15.351], [1.336, 4.87, 5.892], [5.529, 9.667, 10.03], [7.472, 6.753, 12.272], [2.825, 3.629, 11.243], [9.273, 6.302, 10.331], [2.815, 1.5, 9.722], [6.846, 1.108, 10.968], [6.909, -0.375, 19.176], [6.643, 3.348, 17.671], [3.052, 3.554, 18.077], [1.502, 6.502, 21.906], [8.434, 6.338, 19.767], [5.147, 0.882, 19.661], [8.502, 5.137, 23.382], [10.252, 3.837, 23.011], [5.005, 1.253, 21.909], [5.005, 5.134, 23.378], [6.667, 4.971, 19.271], [8.55, 1.012, 19.828], [2.095, 1.931, 14.175], [10.271, -0.451, 19.322], [6.75, 9.086, 23.008], [6.755, 3.841, 23.009], [4.58, 8.587, 15.482], [10.128, 5.149, 19.331], [6.751, 7.614, 21.616], [8.342, 3.883, 19.546], [1.502, 1.252, 21.91], [1.391, 8.904, 19.32], [1.501, 7.942, 23.431], [8.5, -0.116, 23.386], [5.029, 7.5, 17.065], [8.639, 2.359, 18.31], [10.25, 9.088, 23.009], [3.253, 2.363, 21.625], [10.253, 2.364, 21.623], [8.499, 7.943, 23.428], [5.006, 2.694, 23.436], [5.308, 5.63, 15.519], [10.155, 6.26, 17.692], [3.113, 0.991, 18.0], [5.043, 6.389, 19.681], [4.999, -0.116, 23.381], [10.252, 7.613, 21.619], [3.252, 7.615, 21.619], [8.559, 8.994, 19.552], [8.502, 6.502, 21.904], [2.978, -0.454, 19.392], [6.932, 6.08, 17.515], [5.001, 6.502, 21.904], [3.254, 3.837, 23.011], [1.405, 1.005, 19.792], [1.503, 5.133, 23.379], [8.705, 4.434, 12.028], [1.464, 2.338, 17.705], [1.651, 1.175, 16.031], [10.273, 0.91, 17.722], [4.78, 2.298, 18.21], [9.061, 4.915, 15.081], [8.503, 2.694, 23.436], [1.82, 9.139, 16.466], [10.25, 5.085, 21.424], [3.353, 0.338, 14.331], [8.502, 1.251, 21.911], [3.244, 6.486, 17.544], [1.502, 2.691, 23.439], [3.245, -0.164, 21.424], [4.994, 3.858, 19.552], [3.252, 5.086, 21.425], [10.248, -0.165, 21.426], [3.38, 5.268, 19.207], [5.002, 7.942, 23.432], [6.75, -0.164, 21.425], [0.211, -0.326, 16.056], [9.835, 8.842, 17.258], [1.499, -0.117, 23.383], [6.754, 5.086, 21.421], [6.755, 2.364, 21.622], [3.251, 9.089, 23.009], [1.518, 5.876, 19.763], [5.377, 5.148, 12.651], [5.076, 1.305, 16.438], [4.142, 9.041, 18.134], [6.941, 1.585, 15.768], [4.083, 9.249, 13.372], [8.735, 2.832, 16.285], [9.543, 0.845, 13.469], [6.64, 8.601, 17.874], [4.943, 4.384, 14.266], [8.476, 0.559, 14.892], [10.36, 2.584, 14.095], [3.59, -0.187, 16.262], [8.455, 7.562, 18.075], [1.313, 7.192, 16.802], [7.368, 0.819, 17.66], [3.424, 3.354, 14.365], [10.524, 3.301, 18.706], [10.101, 6.481, 12.874], [7.292, 4.692, 16.002], [8.784, 10.196, 12.242]]}, "run_times": ["melt and quench of 2 cells with the learned potential PET-MAD, 64 runs (165 atoms): 2,443 to 5,454 s each on 4 vCPUs (AMD EPYC, Intel Xeon).", "r²SCAN relaxation, 128 runs (165 atoms): 82 to 1,142 s each on 16 vCPUs (AMD EPYC, Intel Xeon).", "HSE06 single point, 4 runs (165 atoms): 401 to 666 s each on 16 vCPUs (AMD EPYC)."]}